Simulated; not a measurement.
{"formula": "Co2NiSi", "space_group": "I-4m2", "property": "Bader charges", "method": {"name": "r²SCAN, with Bader's analysis of the density", "program": "our DFT code", "known_error": "In our tests on over 100 crystals, our DFT code's and VASP's mean charges of an element differed by 0.01 e in the median, and by about 0.3 e at most, in perchlorates, where our DFT code's match a calculation with all the electrons."}, "notes": ["Sites are numbered by element in the order of the structure's list, and are given only where an element's atoms differ by 0.05 e or more.", "A Bader charge is not an oxidation state: in a salt it's usually smaller, and in an alloy it also counts how the atoms share the space.", "Our own script averages the atoms' charges, and gives any maximum of the density on a bond between two like atoms of a non-metal or metalloid to those atoms.", "Electrons between the atoms, as in an electride, count as an atom's unless the density has a maximum there.", "The remaining notes are on the crystal's structure and ground state.", "r²SCAN puts the magnetic metals Cr, Fe and Co too low in energy beside many of their compounds, so one that has been made can seem unstable, most of all where that element is among its competing phases.", "r²SCAN can give a metal moments that are too large, or that the real one lacks, and can choose the wrong order."], "values": {"mean_charges_e": {"Co": -0.02, "Ni": -0.24, "Si": 0.29}, "charges_of_unlike_sites_e": {"Co1": -0.11, "Co2": 0.06}, "mean_basin_volumes_Å3": {"Co": 10.2, "Ni": 10.5, "Si": 11.1}}, "structure": {"cell": {"a": 3.561, "c": 6.63}, "sites": [["Co", "2a", 0, 0, 0], ["Co", "2c", 0, 0.5, 0.25], ["Ni", "2b", 0, 0, 0.5], ["Si", "2d", 0, 0.5, 0.75]], "relaxed_in": "r²SCAN", "starting_structure": "a calculated one from the Alexandria database"}, "ground_state": {"method": "r²SCAN", "program": "our DFT code", "energy_above_hull_meV_per_atom": 75, "magnetic_order": "ferromagnetic"}, "run_times": {"this_property": ["Our DFT code, r²SCAN single point with Bader charges (4 atoms, 5,488 k-points, spin-polarised): 3.4 min on 4 vCPUs (Intel Xeon)."]}}